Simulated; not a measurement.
{"formula": "Nb2Al3", "space_group": "Fdd2", "property": "relaxed structure and formation energy", "method": {"name": "r²SCAN", "program": "dft", "known_error": "On alloys and other crystals with few anions or none in our tests, it missed measured formation enthalpies by 0.05 eV per atom and volumes by 1.5% on average. Its competing phases and elements may have used any of our builds. Put on one zero, their energies agreed within 0.13 meV per atom in nine of ten, but about one magnetic run in fifty ended in another state."}, "notes": ["A learned potential took the relaxation's first steps, and DFT finished it. No distortion of lower symmetry was looked for, except any that an order of spins or orbitals brings, so the crystal may be unstable against one.", "The hull is built from a list of measured and predicted phases of these elements, in the same method. Most of those were relaxed by a learned potential and then loosely by DFT, which in a few left the potential's cell as it was.", "In our tests the cohesive energies of 22 transition metals missed by 0.4 eV per atom on average, and a compound carries its elements' errors in proportion.", "The states at the Fermi level are averaged over about 0.1 eV.", "A label such as Al1 counts that element's sites, in the structure's order.", "The formation energy is relative to bcc Nb and fcc Al.", "Our list of phases has no other structure of this formula, so none was compared."], "values": {"formation_energy_eV_per_atom": -0.373, "energy_above_hull_meV_per_atom": 60, "cohesive_energy_eV_per_atom": 5.1, "band_gap_eV": 0.0, "states_at_fermi_level_per_eV_per_atom": 0.53, "unenhanced_sommerfeld_coefficient_mJ_per_K2_per_mol_of_atoms": 1.24, "density_g_per_cm3": 5.45, "volume_Å3_per_atom": 16.26, "magnetic_order": "none", "dimensions_of_bonding": 3, "is_polar": true, "nearest_neighbours_Å": {"Al–Al": 2.61, "Nb–Al": 2.71}, "neighbours": {"Nb": "9 Al at 2.71 to 3.06 Å and 4 Nb at 3.25 Å", "Al1": "4 Al (2 at 2.61 and 2 at 2.65 Å) and 6 Nb (2 at 2.71, 2 at 2.73 and 2 at 3.06 Å)", "Al2": "5 Al (4 at 2.61 to 2.68 and 1 at 3.21 Å) and 6 Nb at 2.74 to 2.96 Å"}, "lowest_mixture_of_other_formulas": [{"formula": "NbAl3", "space_group": "I4/mmm", "share_of_atoms": 0.64, "formation_energy_eV_per_atom": -0.481, "structure_is_from": "the Materials Project"}, {"formula": "Nb2Al", "space_group": "P4_2/mnm", "share_of_atoms": 0.36, "formation_energy_eV_per_atom": -0.349, "structure_is_from": "the Materials Project"}], "energy_above_that_mixture_meV_per_atom": 60}, "structure": {"cell": {"a": 9.195, "b": 13.242, "c": 5.341}, "sites": [["Nb", "16b", 0.0639, 0.1958, 0], ["Al", "8a", 0, 0, 0.1188], ["Al", "16b", 0.0651, 0.1126, 0.514]], "relaxed_in": "r²SCAN", "before_relaxation": {"source": "a calculated one, made by putting other elements into a structure from the Materials Project or the Crystallography Open Database and relaxing it with the learned potential PET-OMat", "space_group": "Fdd2", "cell": {"a": 9.273, "b": 13.272, "c": 5.374}, "sites": [["Nb", "16b", 0.0626, 0.196, 0], ["Al", "8a", 0, 0, 0.1111], ["Al", "16b", 0.0649, 0.1119, 0.5129]]}}, "notes_on_the_results": {"notes": ["The relaxed crystal is itself among the listed phases, one from Alexandria.", "No lower state came from starting with parallel or opposed spins."]}, "run_times": {"relaxation_and_ground_state": ["The learned potential PET-MAD, first guess at the structure, which DFT may not use (10 atoms): 10 s on 4 vCPUs (AMD EPYC).", "r²SCAN single point, 7 runs (10 atoms): from 8 s (192 k-points, light settings) to 21 s (576 k-points) on 4 vCPUs (AMD EPYC), summing to 99 s.", "r²SCAN single point, 5 runs (spin-polarised, light settings): from 8 s (10 atoms, 192 k-points) to 16 s (20 atoms, 108 k-points) on 16 vCPUs (AMD EPYC), summing to 52 s.", "r²SCAN relaxation (10 atoms, 245 k-points, 5 steps): 9 s on 16 vCPUs (AMD EPYC).", "r²SCAN single point with band energies (10 atoms, 288 k-points, bands at 244 k-points): 11 s on 16 vCPUs (AMD EPYC).", "Together these used 26 vCPU-minutes."]}}